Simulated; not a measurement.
{"material": "amorphous SiO₂/largely crystalline HfO₂ with an oxide layer of 50% Nb and 50% W", "family": "dipole layers between amorphous silica and largely crystalline hafnia", "design": {"dopant": "W", "codopant": "Nb", "share": 50}, "added_cations_1e14_per_cm2": {"Nb": 3.63, "W": 3.63}, "method": "Learned potentials made this structure. NEP89 quenched the two films, and PET-MAD relaxed them, and then, with every mass set to 25 u, melted the middle of the stack at 5000 K, held it at 3200 K for 4.5 ps, cooled it to 1400 K in 9 ps and then to 100 K, and relaxed it. r²SCAN at 500 eV (PAW, Γ point, dipole correction) then relaxed it for up to 12 steps, towards 0.12 eV/Å. Atoms tagged 0 stayed where the potentials put them, and those tagged 2 moved as one body. The undoped stacks' and crystalline oxides' values were calculated beforehand in the DFT code, with the same PAW files. A threshold shift is the vacuum step of a blank, which is the same stack with a layer of HfO₂, less this stack's.", "check_against_measurements": "This method missed its check: for six elements, differences between mean shifts were 0.32 V off, where 0.25 was allowed and predicting no change gives 0.44. That supports a large change's direction, and not its size. The other quantities are unchecked. No measured shift was compared for Nb. No measured shift was compared for W.", "limits": "There is no silicon channel, gate metal or fixed charge, and the layer was put at the interface by hand. The potentials have no explicit long-range electrostatics. PET-MAD's energies favour large dipoles more than r²SCAN's do, so it probably exaggerates differences between layers. The slab's free faces can set its gap. The melt's height is fixed by an assumed volume for each oxide, which the added thickness mostly repeats.", "note": "This is one small glass. Its step scatters from glass to glass by 0.6 to 1.2 V, depending on the layer, so only the mean of many is a prediction. A state's shares are as the DFT code divides it among the atoms, and another division would give other shares.", "zero_of_the_shifts": "The blank only adds HfO₂ to HfO₂, which should shift nothing, yet its vacuum step lies 0.26 ± 0.05 V from that of the stack with no layer, for an unknown cause. So the zero of these shifts is unsure by about that much, and those from the blank were mostly more negative than the measured ones. This layer's mean shift is negative from the blank and positive from the stack with no layer, so the calculation doesn't show which way it moves a threshold.", "threshold_shift_of_all_cells_V": {"mean": -0.251, "standard_error": 0.067, "cells": 125, "mean_from_the_stack_with_no_layer": 0.015}, "r2SCAN": {"vacuum_step_hafnia_less_silica_eV": -1.101, "slab_gap_eV": 2.883, "highest_filled_state_shares": {"Si": 0.0, "O": 0.95, "Hf": 0.04, "Nb": 0.01, "W": 0.0}, "lowest_empty_state_shares": {"Si": 0.0, "O": 0.34, "Hf": 0.02, "Nb": 0.39, "W": 0.25}, "threshold_shift_V": 0.139, "largest_force_left_eV_per_angstrom": 0.104, "dopants": {"Nb": {"effective_coordination_number": 5.37, "oxygen_bond_angstrom": 1.97, "share_of_its_oxygens_on_Si": 0.25, "share_of_its_oxygens_on_Hf": 0.5}, "W": {"effective_coordination_number": 4.04, "oxygen_bond_angstrom": 1.81, "share_of_its_oxygens_on_Si": 0.0, "share_of_its_oxygens_on_Hf": 0.65}}, "Si_O_Si_bridges": 45, "oxygens_on_one_Si": 6, "O_O_bonds": 0}, "structure_from_the_learned_potentials": {"cell_angstrom": [10.5, 10.5, 30.0], "elements": "Si O Si O O Si Si O Si O O O O Si O Si O O O O Si O Si O O Si Si Si O O O O Si O O Si O O O Si O O O Si O Si O O O O O O O Si Si O O O O O O O Si Si Si O Si O O Si O O Hf Hf Hf Hf Hf O O O Hf Hf O Hf Hf O O O O O O Hf O O O O O O Hf Hf O Hf O O O O O O Hf O O O Hf O Hf O Hf Hf O O O O O Hf O Hf O O O O O Hf Hf O Hf Hf O O O O O O O O O Nb O O W Nb W O O O W O Nb O O W O Nb O O O O O O O O O O O O", "tags": "111100101001000000000101111000010101001010100010101100110001111111110011222122222111221121121212111112121112121222121121221212121221122121112122111111111111111111111111111111", "positions_angstrom": [[7.131, 4.774, 8.949], [5.246, 2.155, 11.7], [2.265, 2.003, 10.366], [2.746, 1.419, 11.814], [0.617, 8.298, 5.612], [5.634, 7.336, 8.293], [5.633, 3.697, 11.303], [6.863, 6.361, 8.742], [9.208, 10.055, 11.029], [8.092, 10.269, 7.689], [0.619, 5.64, 5.748], [4.939, 8.039, 9.538], [3.835, 1.949, 5.122], [0.667, 4.243, 6.578], [4.625, 6.351, 7.467], [8.202, 0.136, 6.094], [4.425, 3.103, 7.363], [7.179, 9.641, 5.282], [0.771, 4.534, 8.177], [8.822, 2.155, 8.323], [4.677, 1.736, 8.202], [5.947, 3.937, 9.703], [8.435, 2.931, 6.956], [2.426, 9.052, 9.713], [7.993, 6.338, 12.294], [3.245, 5.83, 11.27], [4.266, 0.882, 12.009], [1.352, 7.004, 6.208], [7.817, 1.752, 5.971], [5.42, 7.312, 5.121], [9.778, 3.491, 6.256], [10.305, 9.367, 10.069], [3.579, 0.453, 5.765], [7.049, 3.963, 12.069], [2.006, 3.444, 6.145], [3.804, 8.657, 10.494], [9.753, 10.49, 5.614], [1.272, 7.04, 7.842], [3.534, 7.423, 11.542], [5.799, 8.831, 5.687], [4.451, 10.025, 11.098], [2.869, 7.014, 5.66], [1.384, 3.339, 10.656], [7.788, 0.97, 8.737], [6.238, 1.427, 8.526], [0.658, 9.84, 6.11], [8.366, 4.786, 10.005], [2.009, 0.063, 5.555], [0.365, 5.861, 10.253], [0.725, 9.852, 7.719], [8.18, 0.537, 10.241], [8.244, 8.875, 11.61], [3.978, 0.544, 7.343], [3.627, 3.347, 5.968], [0.728, 4.678, 11.345], [1.276, 0.971, 9.632], [5.976, 8.555, 7.28], [4.214, 4.76, 5.369], [7.401, 4.099, 7.479], [1.967, 5.34, 12.182], [5.614, 10.462, 16.091], [3.663, 2.025, 9.491], [8.324, 4.876, 11.634], [1.341, 5.846, 8.959], [10.041, 10.459, 13.892], [4.473, 4.814, 11.593], [1.11, 9.906, 9.273], [9.824, 4.398, 12.123], [4.566, 9.791, 5.204], [4.319, 6.324, 5.864], [9.982, 0.246, 12.275], [2.82, 5.726, 9.665], [6.8, 4.394, 23.348], [9.388, 2.64, 24.446], [4.137, 9.643, 24.439], [9.203, 2.512, 16.019], [9.39, 9.64, 24.444], [8.241, 0.894, 24.872], [5.391, 6.141, 22.863], [2.669, 6.142, 23.059], [1.554, 4.394, 23.35], [0.177, 6.144, 20.726], [4.096, 7.887, 21.159], [10.422, 2.833, 20.678], [9.387, 6.139, 24.446], [5.431, 4.396, 24.823], [6.61, 8.022, 21.233], [1.164, 4.43, 21.274], [0.181, 7.895, 24.812], [3.508, 2.97, 19.822], [1.399, 6.46, 15.896], [1.554, 7.894, 23.342], [8.421, 0.924, 16.861], [8.239, 4.394, 24.874], [7.834, 3.42, 17.424], [0.18, 4.389, 24.82], [5.192, 4.915, 17.179], [8.959, 0.039, 20.469], [5.996, 6.776, 17.452], [4.275, 9.616, 17.661], [3.074, 10.036, 15.934], [6.803, 7.888, 23.344], [1.595, 7.723, 21.035], [2.666, 2.645, 23.062], [5.943, 2.699, 18.961], [0.108, 3.912, 16.557], [5.874, 10.411, 18.777], [0.142, 2.636, 22.864], [2.411, 1.042, 19.65], [7.921, 6.139, 23.052], [1.036, 0.891, 21.286], [5.388, 2.651, 22.863], [6.804, 0.893, 23.344], [2.666, 9.644, 23.051], [6.629, 1.26, 17.476], [5.43, 0.895, 24.811], [5.195, 2.379, 20.868], [5.262, 9.636, 20.711], [8.24, 7.886, 24.872], [6.316, 4.355, 21.116], [7.916, 2.645, 23.058], [2.99, 7.897, 24.869], [6.431, 0.835, 21.265], [4.137, 2.645, 24.449], [5.057, 7.967, 18.869], [1.551, 0.893, 23.345], [7.789, 3.305, 14.854], [2.99, 0.892, 24.87], [5.481, 2.596, 16.36], [0.139, 9.644, 22.859], [5.431, 7.894, 24.815], [4.12, 3.208, 17.931], [7.658, 4.039, 19.343], [2.99, 4.396, 24.879], [4.139, 6.144, 24.448], [5.541, 6.393, 20.713], [5.39, 9.639, 22.856], [8.69, 9.55, 14.136], [3.572, 1.22, 17.892], [2.571, 4.366, 17.297], [0.146, 6.138, 22.865], [3.805, 5.904, 19.64], [0.18, 0.888, 24.818], [7.913, 9.64, 23.062], [7.648, 8.158, 17.17], [7.9, 8.008, 13.226], [10.427, 8.562, 16.569], [9.625, 6.081, 17.389], [6.375, 4.2, 15.661], [1.905, 8.602, 15.639], [10.36, 9.64, 20.743], [0.939, 2.339, 19.113], [6.835, 5.977, 19.138], [0.835, 9.895, 19.272], [1.066, 5.309, 17.192], [2.635, 8.157, 17.606], [4.77, 9.356, 14.741], [5.351, 4.552, 14.357], [9.426, 4.829, 19.991], [9.07, 7.442, 16.389], [10.092, 1.352, 14.672], [2.943, 7.562, 19.585], [4.969, 8.077, 16.28], [9.629, 7.951, 20.67], [4.499, 0.284, 13.505], [3.191, 8.123, 14.383], [9.041, 7.085, 14.6], [7.2, 5.867, 16.003], [1.224, 6.176, 18.873], [6.143, 8.389, 13.735], [3.372, 9.612, 19.527], [0.819, 9.511, 14.34], [3.915, 0.832, 21.087], [8.555, 2.517, 20.18]]}, "structure_after_r2SCAN": {"cell_angstrom": [10.5, 10.5, 30.0], "elements": "Si O Si O O Si Si O Si O O O O Si O Si O O O O Si O Si O O Si Si Si O O O O Si O O Si O O O Si O O O Si O Si O O O O O O O Si Si O O O O O O O Si Si Si O Si O O Si O O Hf Hf Hf Hf Hf O O O Hf Hf O Hf Hf O O O O O O Hf O O O O O O Hf Hf O Hf O O O O O O Hf O O O Hf O Hf O Hf Hf O O O O O Hf O Hf O O O O O Hf Hf O Hf Hf O O O O O O O O O Nb O O W Nb W O O O W O Nb O O W O Nb O O O O O O O O O O O O", "tags": "111100101001000000000101111000010101001010100010101100110001111111110011222122222111221121121212111112121112121222121121221212121221122121112122111111111111111111111111111111", "positions_angstrom": [[7.141, 4.774, 8.948], [5.269, 2.146, 11.708], [2.287, 1.998, 10.376], [2.768, 1.432, 11.828], [0.617, 8.298, 5.612], [5.634, 7.336, 8.293], [5.659, 3.686, 11.306], [6.863, 6.361, 8.742], [9.197, 10.061, 11.042], [8.092, 10.269, 7.689], [0.619, 5.64, 5.748], [4.947, 8.049, 9.536], [3.835, 1.949, 5.122], [0.667, 4.243, 6.578], [4.625, 6.351, 7.467], [8.202, 0.136, 6.094], [4.425, 3.103, 7.363], [7.179, 9.641, 5.282], [0.771, 4.534, 8.177], [8.822, 2.155, 8.323], [4.677, 1.736, 8.202], [5.973, 3.921, 9.705], [8.435, 2.931, 6.956], [2.423, 9.041, 9.702], [7.99, 6.327, 12.239], [3.266, 5.824, 11.26], [4.282, 0.876, 12.017], [1.352, 7.004, 6.208], [7.817, 1.752, 5.971], [5.42, 7.312, 5.121], [9.778, 3.491, 6.256], [10.31, 9.385, 10.089], [3.579, 0.453, 5.765], [7.083, 3.943, 12.058], [2.006, 3.444, 6.145], [3.803, 8.66, 10.484], [9.753, 10.49, 5.614], [1.272, 7.04, 7.842], [3.541, 7.419, 11.527], [5.799, 8.831, 5.687], [4.442, 10.032, 11.082], [2.869, 7.014, 5.66], [1.411, 3.34, 10.647], [7.788, 0.97, 8.737], [6.238, 1.427, 8.526], [0.658, 9.84, 6.11], [8.391, 4.778, 9.984], [2.009, 0.063, 5.555], [0.386, 5.864, 10.257], [0.725, 9.852, 7.719], [8.183, 0.546, 10.24], [8.232, 8.881, 11.61], [3.978, 0.544, 7.343], [3.627, 3.347, 5.968], [0.752, 4.673, 11.341], [1.301, 0.966, 9.641], [5.976, 8.555, 7.28], [4.214, 4.76, 5.369], [7.401, 4.099, 7.479], [1.995, 5.328, 12.175], [5.535, 10.416, 16.115], [3.682, 2.019, 9.497], [8.35, 4.864, 11.614], [1.35, 5.844, 8.956], [9.992, 10.426, 13.909], [4.504, 4.817, 11.574], [1.11, 9.907, 9.276], [9.845, 4.392, 12.11], [4.566, 9.791, 5.204], [4.319, 6.324, 5.864], [9.948, 0.255, 12.3], [2.831, 5.72, 9.657], [6.56, 4.416, 23.346], [9.148, 2.662, 24.445], [3.897, 9.665, 24.437], [9.146, 2.434, 16.111], [9.15, 9.662, 24.442], [8.001, 0.916, 24.87], [5.151, 6.163, 22.862], [2.43, 6.164, 23.057], [1.314, 4.415, 23.349], [-0.011, 6.149, 20.705], [3.898, 7.897, 21.141], [10.255, 2.849, 20.668], [9.147, 6.161, 24.444], [5.191, 4.418, 24.821], [6.399, 8.045, 21.23], [0.968, 4.452, 21.274], [-0.059, 7.917, 24.811], [3.343, 2.965, 19.757], [1.293, 6.404, 15.835], [1.314, 7.916, 23.341], [8.346, 0.864, 16.972], [8.0, 4.415, 24.873], [7.741, 3.372, 17.456], [-0.06, 4.411, 24.818], [5.136, 4.862, 17.188], [8.756, 0.035, 20.409], [5.912, 6.74, 17.449], [4.149, 9.586, 17.639], [3.002, 9.987, 15.879], [6.563, 7.91, 23.342], [1.409, 7.715, 21.004], [2.427, 2.667, 23.061], [5.8, 2.657, 18.966], [0.045, 3.865, 16.565], [5.719, 10.372, 18.792], [-0.098, 2.657, 22.863], [2.222, 1.018, 19.61], [7.681, 6.161, 23.051], [0.829, 0.901, 21.266], [5.148, 2.673, 22.861], [6.564, 0.915, 23.343], [2.427, 9.666, 23.049], [6.526, 1.191, 17.5], [5.19, 0.917, 24.81], [4.99, 2.396, 20.864], [5.064, 9.653, 20.713], [8.001, 7.908, 24.87], [6.104, 4.358, 21.106], [7.676, 2.667, 23.056], [2.75, 7.919, 24.868], [6.212, 0.858, 21.263], [3.898, 2.667, 24.447], [4.888, 7.908, 18.839], [1.311, 0.915, 23.343], [7.764, 3.221, 14.902], [2.75, 0.914, 24.868], [5.411, 2.542, 16.368], [-0.101, 9.666, 22.857], [5.191, 7.916, 24.814], [4.009, 3.16, 17.889], [7.488, 4.032, 19.357], [2.75, 4.418, 24.878], [3.899, 6.166, 24.447], [5.363, 6.406, 20.706], [5.15, 9.661, 22.854], [8.651, 9.504, 14.138], [3.403, 1.185, 17.86], [2.505, 4.395, 17.28], [-0.094, 6.16, 22.864], [3.638, 5.891, 19.649], [-0.059, 0.91, 24.817], [7.673, 9.662, 23.06], [7.565, 8.116, 17.162], [7.862, 7.979, 13.208], [10.347, 8.549, 16.547], [9.523, 6.046, 17.351], [6.34, 4.131, 15.674], [1.834, 8.534, 15.61], [10.152, 9.647, 20.738], [0.747, 2.328, 19.09], [6.702, 5.986, 19.166], [0.65, 9.878, 19.274], [0.973, 5.287, 17.176], [2.498, 8.126, 17.541], [4.708, 9.298, 14.732], [5.334, 4.439, 14.341], [9.281, 4.833, 19.91], [8.994, 7.425, 16.368], [10.026, 1.283, 14.75], [2.769, 7.54, 19.573], [4.907, 8.043, 16.27], [9.435, 7.954, 20.706], [4.509, 0.25, 13.499], [3.174, 8.056, 14.378], [8.963, 7.035, 14.584], [7.11, 5.816, 15.989], [1.088, 6.17, 18.85], [6.111, 8.346, 13.734], [3.205, 9.587, 19.48], [0.774, 9.468, 14.307], [3.697, 0.836, 21.056], [8.363, 2.554, 20.277]]}, "run_times": ["melt and quench of 2 cells with the learned potential PET-MAD, 64 runs (174 atoms): 2,181 to 5,642 s each on 4 vCPUs (AMD EPYC, Intel Xeon).", "r²SCAN relaxation, 128 runs (174 atoms): 111 to 949 s each on 16 vCPUs (AMD EPYC, Intel Xeon).", "HSE06 single point, 4 runs (174 atoms): 442 to 530 s each on 16 vCPUs (AMD EPYC)."]}